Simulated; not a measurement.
{"formula": "C26H40P2", "space_group": "P-1", "property": "spin–orbit splittings at the band edges", "method": {"name": "r²SCAN with spin–orbit coupling", "program": "dft", "known_error": "In our tests on 11 semiconductors with no atom heavier than tellurium, r²SCAN's split-off energies were typically 5% under the measured ones (in Carrier and Wei, arXiv:cond-mat/0403409), while its gaps are usually too narrow, and its spin splittings have had only one test against measurement (Sakano et al., arXiv:1205.3005)."}, "notes": ["The bands, and so the gap, were made self-consistent with spin–orbit coupling, with no atom moved.", "The crystal has an inversion, which with time reversal keeps every level twofold, so no band's spins are split.", "Coordinates of k are in the reciprocal axes of the conventional cell.", "The remaining notes are on the crystal's structure and ground state.", "In a crystal of molecules, the gap in r²SCAN+rVV10 was typically 35 to 45% narrower than by G₀W₀ in our tests."], "values": {"r²SCAN_gap_without_the_coupling_eV": 3.63, "r²SCAN_gap_with_the_coupling_eV": 3.63, "valence_top_at": "near k = (0.17, −0.33, 0)", "conduction_bottom_at": "zone-boundary point k = (0, 0.5, −0.5)", "valence_spin_splitting_meV": 0, "valence_spin_splitting_coefficient_α_eV_Å": 0, "conduction_spin_splitting_meV": 0, "conduction_spin_splitting_coefficient_α_eV_Å": 0}, "structure": {"cell": {"a": 6.923, "b": 7.146, "c": 12.605, "alpha": 89.74, "beta": 77.59, "gamma": 73.47}, "sites": [["C", "2i", 0.0149, 0.1997, 0.1021], ["C", "2i", 0.0376, 0.7532, 0.7865], ["C", "2i", 0.1081, 0.6939, 0.9638], ["C", "2i", 0.1643, 0.7901, 0.4545], ["C", "2i", 0.2131, 0.6011, 0.7425], ["C", "2i", 0.2789, 0.4358, 0.3893], ["C", "2i", 0.2864, 0.5422, 0.9204], ["C", "2i", 0.3323, 0.1156, 0.6612], ["C", "2i", 0.3414, 0.4946, 0.8075], ["C", "2i", 0.3425, 0.6232, 0.3915], ["C", "2i", 0.4229, 0.0101, 0.8389], ["C", "2i", 0.4202, 0.4455, 0.9961], ["C", "2i", 0.495, 0.0874, 0.7289], ["H", "2i", 0.0567, 0.1636, 0.2659], ["H", "2i", 0.0391, 0.8324, 0.4111], ["H", "2i", 0.0687, 0.7292, 0.051], ["H", "2i", 0.1006, 0.7461, 0.5346], ["H", "2i", 0.1496, 0.0791, 0.0671], ["H", "2i", 0.1533, 0.4553, 0.3466], ["H", "2i", 0.1895, 0.2259, 0.7009], ["H", "2i", 0.2125, 0.9193, 0.4673], ["H", "2i", 0.2239, 0.3969, 0.4722], ["H", "2i", 0.2524, 0.5665, 0.6554], ["H", "2i", 0.2849, 0.1166, 0.8863], ["H", "2i", 0.2939, -0.0213, 0.653], ["H", "2i", 0.3239, 0.4462, 0.0773], ["H", "2i", 0.383, 0.8752, 0.8279], ["H", "2i", 0.3846, 0.1594, 0.5794], ["H", "2i", 0.3633, 0.0212, 0.3144], ["H", "2i", 0.4073, 0.3132, 0.348], ["H", "2i", 0.4724, 0.5986, 0.4317], ["H", "2i", 0.4582, 0.0207, 0.1136], ["H", "2i", 0.5028, 0.2932, 0.9692], ["P", "2i", 0.4146, 0.6954, 0.2499]], "relaxed_in": "r²SCAN+rVV10", "starting_structure": "a measured one from the Crystallography Open Database"}, "ground_state": {"method": "r²SCAN+rVV10", "program": "dft", "energy_above_hull_meV_per_atom": 87, "magnetic_order": "none"}, "notes_on_the_results": {"notes": ["Without the coupling, neither edge is a threefold level that lies clear of the other bands, so no split-off energy is given."]}, "run_times": {"this_property": ["r²SCAN single point, 2 runs (68 atoms): 7 s (24 k-points) and 19 s (80 k-points) on 16 vCPUs (AMD EPYC).", "r²SCAN single point with band energies, 2 runs (68 atoms, 24 k-points): 18 s (bands at 59 k-points) and 27 s (bands at 103 k-points) on 16 vCPUs (AMD EPYC).", "r²SCAN+SOC single point with band energies (68 atoms, 24 k-points, with a search for the band edges over many further k-points): 27 s on 16 vCPUs (AMD EPYC).", "Together these used 26 vCPU-minutes."]}}